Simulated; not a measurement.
{"title": "OH* → O* + H*, at two bonded surface atoms (Ga–OH and N–H) on GaN(10-10)", "sort": "decomposition of an adsorbed fragment", "process": "epitaxy on GaN from the vapour, or its doping, pretreatment or contamination", "equation": "OH* → O* + H*", "surface": "GaN(10-10): the unreconstructed m-plane. It is clean but for the reacting site. The site is two bonded surface atoms (Ga and N), of which the first bears OH and the second H. In the equation, * marks a group on the surface.", "series": [{"series": "decomposition of an adsorbed fragment, as the reaction changes (crystal: GaN; face: (10-10); cover of the other sites: none; site: two bonded surface atoms; other atom's group: H)", "what_changes": "the reaction", "here": "OH* → O* + H*, at two bonded surface atoms (Ga–OH and N–H)"}, {"series": "decomposition of an adsorbed fragment, as the crystal changes (reaction: OH* → O* + H*; face: (10-10); cover of the other sites: none; site: two bonded surface atoms; other atom's group: H)", "what_changes": "the crystal", "here": "GaN, at two bonded surface atoms (Ga–OH and N–H)"}, {"series": "decomposition of an adsorbed fragment, as the face changes (reaction: OH* → O* + H*; crystal: GaN; cover of the other sites: none; other atom's group: H; at two bonded surface atoms (Ga–OH and N–H))", "what_changes": "the face", "here": "(10-10)"}], "method": {"slab": "The slab has 6 atomic layers, and was built at the bulk's r²SCAN+rVV10 lattice constants. Its lowest two layers are held, as is the underside's ending of H. The top's reconstruction and cover were chosen, and weren't tested against others. For this record DFT relaxed all but the 48 held atoms of the slab's 115 (Ga₄₈N₄₈H₁₈O), in a periodic cell of 12.71 by 10.35 Å at 90° (1.32 nm²) that is 22.5 Å high.", "dft": "Plane-wave PAW DFT in our DFT code, with a cutoff of 540 eV (around which the plane waves fade out), a 2×2 mesh of k-points shifted from Γ by 0.5 and 0.5 of a step, Gaussian smearing of 0.02 eV and a dipole correction. Structures were converged on r²SCAN+rVV10's own forces, to 0.03 eV/Å unless a doubt says otherwise, by our optimiser, in which a learned potential only chooses the next point. Each energy is then a single point with a search for lower electronic states, magnetic ones included. The values in HSE06-D3(BJ), rev-vdW-DF2, RPBE and ωB97M-V are such single points on r²SCAN+rVV10's structures, and not those methods' own minima or saddles. RPBE has no dispersion term, so can put a state that dispersion binds, as it does a large adsorbed molecule, far too high.", "search": "Paths were searched with the potential PET-MAD (PET-MAD-S 1.6, learned from r²SCAN without spin), with D3(BJ) added. From 24 choices of reacting atoms it relaxed 97 poses with the bonds half made, tried to climb from 17 of them to saddles, and drove the bonds from 10 other starts, and found 19 paths, repeats included. The choices were of these sorts: the group's H moves to a surface N atom that is three or more bonds from its site, and its O atom bonds to a surface N atom that is bonded to its site; the group's H moves to a surface N atom that is three or more bonds from its site, and its O atom bonds to a surface Ga atom that is two bonds from its site; the group's H moves to a surface N atom that is three or more bonds from its site, and its O atom bonds to a surface N atom that is three or more bonds from its site; the group's H moves to a surface Ga atom that is two bonds from its site, and its O atom bonds to a surface N atom that is bonded to its site; the group's H moves to a surface Ga atom that is two bonds from its site, and its O atom bonds to a surface N atom that is three or more bonds from its site; the group's H moves to a surface Ga atom that is two bonds from its site, and its O atom bonds to a surface Ga atom that is two bonds from its site. 2 of the lowest paths were then tried in DFT. The record gives one that runs downhill from the gas if there is one, and otherwise the lowest, preferring those without side reactions. Each saddle has a negative curvature in DFT, and was followed down on both sides. A lower path, or another reaction altogether, may exist.", "zero_point_terms": "They are harmonic, from the vibrations of 11 atoms at and around the reacting bonds, with all the others held. Each is for r²SCAN+rVV10's own states, and needn't suit a method whose value is between others.", "warnings": "The optimiser's points go through the program's interface for dynamics, which can warn of a trajectory's energy whenever the search jumps to an unrelated structure. A real change of electronic state at a given structure shows against its single point, and is then listed as a doubt."}, "known_errors": ["This sort of step missed our check against measurements. Against a barrier that we estimated from the measured lifetime of SiH₃ on Si(001) and an assumed prefactor, with zero-point terms added and the lowest of our mechanisms, r²SCAN+rVV10 was 0.34 eV too low (36% of its size). On the same structures the error was 0.34 eV (37%) in HSE06-D3(BJ), 0.53 eV (56%) in rev-vdW-DF2, 0.40 eV (43%) in RPBE.", "In 94 random steps of this kind, a second search with two to four times the tries found a path more than 0.1 eV lower, or one with no barrier, in 6, where barriers averaged 1.0 eV. Six slower ones hadn't ended, and neither search can find a mechanism that wasn't among its routes.", "On our structures, mostly of non-metals, VASP's single points repeated 133 of r²SCAN+rVV10's barriers to 0.008 eV on average (1% of their mean size), and 159 reaction energies to 0.012 eV (1%). A finer k-mesh moved such values by under 0.01 eV on average (under 1%), and by 0.17 eV at most.", "Energies are electronic ones, extrapolated to no smearing, with no zero-point, thermal or entropy terms and no spin–orbit coupling. They hold for this slab and coverage, and the slab's size wasn't varied for this case."], "reacting_bonds": {"site_and_mechanism": "the group's H moves to a surface N atom that is three or more bonds from its site, and its O atom bonds to a surface Ga atom that is two bonds from its site", "bonds_to_form": ["H115–N14", "O114–Ga1"], "bonds_to_break": ["O114–H115"]}, "outcome": "One saddle was found on the path.", "values": [{"quantity": "barrier", "definition": "The energy of the saddle less that of the surface before the step.", "eV": {"r²SCAN+rVV10": 1.47, "HSE06-D3(BJ)": 1.57, "rev-vdW-DF2": 1.29, "RPBE": 1.33, "ωB97M-V": 1.6}, "agreement": "The slab's 4 methods with dispersion span 0.31 eV, or 21% of r²SCAN+rVV10's value.", "zero_point_term_to_add_eV": {"r²SCAN+rVV10": -0.02}}, {"quantity": "reverse barrier", "definition": "The energy of the saddle less that of the path's end.", "eV": {"r²SCAN+rVV10": 0.66, "HSE06-D3(BJ)": 0.66, "rev-vdW-DF2": 0.58, "RPBE": 0.59, "ωB97M-V": 0.72}, "agreement": "The slab's 4 methods with dispersion span 0.14 eV, or 21% of r²SCAN+rVV10's value.", "zero_point_term_to_add_eV": {"r²SCAN+rVV10": -0.03}}, {"quantity": "reaction energy", "definition": "The energy of the path's end less that of the surface before the step. It's negative where the step releases energy. The product is the minimum in which this path ends, and may not be the lowest.", "eV": {"r²SCAN+rVV10": 0.81, "HSE06-D3(BJ)": 0.91, "rev-vdW-DF2": 0.71, "RPBE": 0.74, "ωB97M-V": 0.88}, "agreement": "The slab's 4 methods with dispersion agree on the sign, and span 0.20 eV, or 25% of r²SCAN+rVV10's value. RPBE, without dispersion, has the same sign as r²SCAN+rVV10.", "zero_point_term_to_add_eV": {"r²SCAN+rVV10": 0.01}}, {"quantity": "reaction energy to the lowest product found", "definition": "The same equation's energy, to the lowest product of a separate search over sites and conformers, which a learned potential proposed and DFT relaxed. No path to that product was calculated. This case's series take this value. Its route or site, before it relaxed: the group's H moves to a surface N atom that is three or more bonds from its site, and its O atom bonds to a surface Ga atom that is two bonds from its site. In it Ga1 is bonded to O114, N22, N5 and N21; N5 is bonded to H115, Ga26, Ga25 and Ga1; O114 is bonded to Ga1 and Ga2; H115 is bonded to N5.", "eV": {"r²SCAN+rVV10": 0.34, "HSE06-D3(BJ)": 0.43, "rev-vdW-DF2": 0.27, "RPBE": 0.32, "ωB97M-V": 0.41}, "agreement": "The slab's 4 methods with dispersion agree on the sign, and span 0.16 eV, or 47% of r²SCAN+rVV10's value. RPBE, without dispersion, has the same sign as r²SCAN+rVV10."}], "rate_constants": {"about": "log₁₀ of rates in s⁻¹ over one saddle at one site, by harmonic transition-state theory. Each takes its method's energies, and r²SCAN+rVV10's quantum vibrations of the atoms that the zero-point terms cover, with those under 50 cm⁻¹ raised to that. The spread is that of the methods with dispersion. It isn't the whole error, since tunnelling, other paths, anharmonic motion and the other atoms' entropy are left out. None is given where a barrier is too low for the theory, or from a molecule that the method binds by under 3kT. They haven't been checked against measurements, and aren't rates of growth or etching.", "tables": [{"of": "From the surface before the step over the saddle.", "rates": [{"celsius": 700, "log10_per_second": {"r²SCAN+rVV10": 4.7, "HSE06-D3(BJ)": 4.2, "rev-vdW-DF2": 5.6, "RPBE": 5.5, "ωB97M-V": 4.0}, "spread_in_decades": 1.6}, {"celsius": 900, "log10_per_second": {"r²SCAN+rVV10": 6.0, "HSE06-D3(BJ)": 5.5, "rev-vdW-DF2": 6.8, "RPBE": 6.6, "ωB97M-V": 5.4}, "spread_in_decades": 1.4}, {"celsius": 1100, "log10_per_second": {"r²SCAN+rVV10": 6.9, "HSE06-D3(BJ)": 6.5, "rev-vdW-DF2": 7.5, "RPBE": 7.4, "ωB97M-V": 6.4}, "spread_in_decades": 1.1}]}, {"of": "Backwards from the path's end over the saddle.", "rates": [{"celsius": 700, "log10_per_second": {"r²SCAN+rVV10": 9.7, "HSE06-D3(BJ)": 9.7, "rev-vdW-DF2": 10.1, "RPBE": 10.1, "ωB97M-V": 9.4}, "spread_in_decades": 0.7}, {"celsius": 900, "log10_per_second": {"r²SCAN+rVV10": 10.3, "HSE06-D3(BJ)": 10.3, "rev-vdW-DF2": 10.6, "RPBE": 10.6, "ωB97M-V": 10.0}, "spread_in_decades": 0.6}, {"celsius": 1100, "log10_per_second": {"r²SCAN+rVV10": 10.7, "HSE06-D3(BJ)": 10.7, "rev-vdW-DF2": 11.0, "RPBE": 10.9, "ωB97M-V": 10.5}, "spread_in_decades": 0.5}]}]}, "states": {"about": "All of these are r²SCAN+rVV10's, unless a key names another method. An atom's number is its place in the cell, and a bonded neighbour is any atom within about 1.3 times the sum of the covalent radii, which at a saddle can be a mere contact. Energies count from the surface before the step, with any arriving gas far away. An imaginary wavenumber is from DFT's curvature along a direction that the optimiser's model gave, so its size is a lower limit. Stiff vibrations are the harmonic ones above 1300 cm⁻¹, of the atoms around the reacting bonds alone. A slab's gap and edges are those of the whole thin slab at its k-points, surface states and underside included, so they aren't the material's own. Those points omit Γ, so they can overstate even the slab's gap, and serve only to compare states. The dipole is the whole cell's, and is positive where its positive end is on top.", "in_order": [{"state": "the surface before the step", "is": "a minimum", "energy_eV": 0.0, "lengths_Å": {"H115–N14": 2.6, "O114–Ga1": 3.81, "O114–H115": 0.96}, "stiff_vibrations_per_cm": [3784], "bonded_neighbours_Å": {"Ga1": "N5 1.82, N22 1.89, N21 1.90", "N14": "Ga10 1.80, Ga18 1.89, Ga19 1.89", "O114": "H115 0.96, Ga2 1.80", "H115": "O114 0.96"}, "bader_charges_e": {"Ga1": 1.56, "N14": -1.59, "O114": -1.25, "H115": 0.57}, "gap_eV": {"r²SCAN+rVV10": 2.71, "HSE06-D3(BJ)": 3.54}, "band_edges_from_the_vacuum_eV": {"r²SCAN+rVV10": {"highest_filled": -6.14, "lowest_empty": -3.43}, "HSE06-D3(BJ)": {"highest_filled": -6.57, "lowest_empty": -3.03}}, "dipole_e_Å": -0.02}, {"state": "the path's start", "is": "a minimum", "energy_eV": 0.0, "lengths_Å": {"H115–N14": 2.58, "O114–Ga1": 3.81, "O114–H115": 0.96}}, {"state": "the saddle", "is": "a saddle", "energy_eV": 1.47, "lengths_Å": {"H115–N14": 1.04, "O114–Ga1": 2.94, "O114–H115": 2.04}, "angles_deg": {"O114–H115–N14": 134, "H115–O114–Ga1": 113}, "imaginary_wavenumber_per_cm": 134, "stiff_vibrations_per_cm": [3083], "bonded_neighbours_Å": {"Ga1": "N5 1.84, N22 1.89, N21 1.97", "N14": "H115 1.04, Ga10 1.86, Ga19 1.96, Ga18 1.98", "O114": "Ga2 1.75", "H115": "N14 1.04"}, "bader_charges_e": {"Ga1": 1.58, "N14": -1.53, "O114": -1.23, "H115": 0.48}, "gap_eV": {"r²SCAN+rVV10": 1.45, "HSE06-D3(BJ)": 2.39}, "dipole_e_Å": -0.18}, {"state": "the path's end", "is": "a minimum", "energy_eV": 0.81, "lengths_Å": {"H115–N14": 1.02, "O114–Ga1": 1.92, "O114–H115": 3.04}, "stiff_vibrations_per_cm": [3447], "bonded_neighbours_Å": {"Ga1": "N5 1.88, N22 1.99, N21 2.11, O114 1.92", "N14": "H115 1.02, Ga10 1.87, Ga19 1.97, Ga18 2.01", "O114": "Ga2 1.85, Ga1 1.92", "H115": "N14 1.02"}, "bader_charges_e": {"Ga1": 1.69, "N14": -1.48, "O114": -1.24, "H115": 0.41}, "gap_eV": {"r²SCAN+rVV10": 2.05, "HSE06-D3(BJ)": 2.88}, "dipole_e_Å": 0.07}]}, "structures": {"about": "Positions in Å of the reacting groups and the atoms that hold them, with the vacuum along +z. The slab is periodic in its plane, so two bonded atoms may be printed a cell apart. The minima and saddles are r²SCAN+rVV10's.", "the path's start": "Ga1 1.61 2.71 13.64; Ga2 4.77 2.53 13.95; N5 1.60 4.51 13.90; Ga10 4.77 -2.42 13.61; N14 4.76 -0.64 13.88; Ga18 3.17 -0.02 13.08; Ga19 6.36 -0.02 13.08; N21 0.00 1.91 13.01; N22 3.19 1.92 12.98; O114 4.76 2.08 15.69; H115 4.77 1.12 15.77", "the saddle": "Ga1 1.72 2.65 13.79; Ga2 4.67 2.48 14.02; N5 1.62 4.48 13.91; Ga10 4.76 -2.49 13.62; N14 4.76 -0.65 13.89; Ga18 3.12 0.05 13.04; Ga19 6.40 0.01 13.05; N21 0.05 1.91 13.06; N22 3.17 1.93 12.82; O114 3.97 1.66 15.40; H115 4.63 -0.18 14.81", "the path's end": "Ga1 1.87 2.65 14.04; Ga2 4.55 2.55 13.95; N5 1.61 4.51 13.91; Ga10 4.75 -2.52 13.56; N14 4.74 -0.67 13.87; Ga18 3.09 0.03 12.98; Ga19 6.40 0.02 13.06; N21 0.11 1.93 13.13; N22 3.18 1.90 12.75; O114 3.29 2.29 15.28; H115 4.66 -0.40 14.85"}, "run_times": ["relaxations with the learned potential PET-MAD and D3(BJ) (115 atoms): 98 s on 8 vCPUs (AMD EPYC).", "search for the step's paths with the learned potential PET-MAD and D3(BJ) (115 atoms): 1,407 s on 16 vCPUs (Intel Xeon).", "r²SCAN+rVV10 relaxation in our DFT code, with the learned potential PET-MAD choosing the steps, 2 runs (115 atoms): 102 to 116 s each on 16 vCPUs (AMD EPYC, Intel Xeon).", "r²SCAN+rVV10 single point in our DFT code, with a search for lower electronic states, 5 runs (115 atoms): 95 to 156 s each on 16 vCPUs (AMD EPYC).", "r²SCAN+rVV10 search for saddles and their ends in our DFT code, with the learned potential PET-MAD choosing the steps (115 atoms): 1,169 s on 16 vCPUs (AMD EPYC).", "rev-vdW-DF2 single point in our DFT code, with a search for lower electronic states, 2 runs (115 atoms): 81 to 96 s each on 16 vCPUs (AMD EPYC).", "RPBE single point in our DFT code, with a search for lower electronic states, 2 runs (115 atoms): 56 to 106 s each on 16 vCPUs (AMD EPYC).", "HSE06-D3(BJ) single point in our DFT code, with a search for lower electronic states, 2 runs (115 atoms): 24 to 29 s each on one H100.", "ωB97M-V single point in our DFT code, with a search for lower electronic states, 2 runs (115 atoms): 59 to 60 s each on one H100.", "rev-vdW-DF2 single points on 2 structures in our DFT code, with a search for lower electronic states (115 atoms): 318 s on 16 vCPUs (Intel Xeon).", "RPBE single points on 2 structures in our DFT code, with a search for lower electronic states (115 atoms): 741 s on 16 vCPUs (Intel Xeon).", "HSE06-D3(BJ) single points on 2 structures in our DFT code, with a search for lower electronic states (115 atoms): 57 s on one H100.", "ωB97M-V single points on 2 structures in our DFT code, with a search for lower electronic states (115 atoms): 115 s on one H100.", "r²SCAN+rVV10 force constants by finite differences in our DFT code, 3 runs (115 atoms): 771 to 832 s each on 16 vCPUs (AMD EPYC).", "search for the lowest product with the learned potential PET-MAD and D3(BJ) (115 atoms): 267 s on 16 vCPUs (Intel Xeon)."]}